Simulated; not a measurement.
{"formula": "V2MnB2", "space_group": "Immm", "property": "orbital make-up of the electronic states", "method": {"name": "r²SCAN, with Löwdin's projections of the states", "program": "our DFT code", "known_error": "In our tests on 61 crystals, our DFT code and VASP agreed within 0.05 eV on a centre and 1 point on a share nine times in ten, but another choice of orbitals often changes a share by 10 to 60% of itself, and typically moves a centre by 0.1 eV, or by 0.3 for an early metal's d and 0.7 for a metal's p."}, "notes": ["Our DFT code projects the states on free atoms' orbitals, made orthogonal by Löwdin's method, and our own script averages over energy, so counts and shares are approximate.", "A shell's centre is the mean energy of the middle 80% of its filled states, over all its element's atoms, and its marks are the means around their 10% and 90% points. Its count includes its share of the bonds, so a formally empty shell has one too.", "Energies are from the Fermi level, and states are counted down to −12 eV, or −17 for V 3d and B 2p. A shell may have gaps between its marks, so its centre is a mean and needn't be a level. Weight in a distant band can pull a mark far out, and the centre too.", "Densities of states are of both spins, and are converged to about 5%, except beside narrow peaks and in dips. Those at the Fermi level are averaged over about 0.1 eV, so beside a steep edge they take in its tail.", "The rest of the states lies in shells that aren't named, such as most elements' outer s, or in no orbital, as between the atoms. Most metals' empty p shells aren't projected on, so their neighbours' counts and shares take in part of that weight.", "The remaining notes are on the crystal's structure and ground state.", "r²SCAN can give a metal moments that are too large, or that the real one lacks, and can choose the wrong order."], "values": {"filled_shells": {"V 3d": {"electrons_per_atom": 3.9, "centre_eV": -2.31, "lower_mark_eV": -5.5, "upper_mark_eV": -0.6}, "Mn 3d": {"electrons_per_atom": 5.8, "centre_eV": -2.67, "lower_mark_eV": -5.0, "upper_mark_eV": -0.8}, "B 2p": {"electrons_per_atom": 2.7, "centre_eV": -4.2, "lower_mark_eV": -7.7, "upper_mark_eV": -1.9}}, "states_at_the_fermi_level_per_eV_per_atom": 0.51, "mean_states_per_eV_per_atom_in_ranges_from_the_fermi_level": {"−1.5 to 0 eV": 0.64, "−0.3 to 0 eV": 0.44, "0 to 0.3 eV": 0.56, "0 to 1.5 eV": 0.67}, "shares_at_the_fermi_level_percent": {"V 3d": 55, "Mn 3d": 36, "B 2p": 6, "the rest": 3}, "states_at_the_fermi_level_per_eV_per_atom_of_its_element": {"V 3d": 0.7, "Mn 3d": 0.91, "B 2p": 0.082}}, "structure": {"cell": {"a": 3.086, "b": 4.574, "c": 6.766}, "sites": [["V", "4i", 0, 0, 0.2907], ["Mn", "2b", 0, 0.5, 0.5], ["B", "4g", 0, 0.3099, 0]], "relaxed_in": "r²SCAN", "starting_structure": "a guess, made by putting other elements into a known structure and scaling its cell"}, "ground_state": {"method": "r²SCAN", "program": "our DFT code", "energy_above_hull_meV_per_atom": 118, "magnetic_order": "antiferromagnetic"}, "notes_on_the_results": {"notes": ["Within 1.5 eV of the Fermi level the density of states, per eV and atom and averaged over about 0.1 eV, is highest (1.07) at −1.35 eV. It stays above half of that from −1.68 to −0.73 eV, which reaches beyond those 1.5 eV. Within 1.5 eV of the Fermi level it is lowest (0.39) at −0.55 eV.", "The remaining notes are on the crystal's structure and ground state.", "Another structure of this formula, one from Alexandria in space group P4/mbm, lies 71 meV per atom below the crystal."]}, "run_times": {"this_property": ["Our DFT code, r²SCAN single point with density of states (10 atoms, 576 k-points, 2,940-point k-mesh for the density of states, spin-polarised): 32 s on 16 vCPUs (AMD EPYC)."]}}